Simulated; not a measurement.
{"formula": "LaYSn6", "space_group": "P4/mmm", "property": "electric field gradients and quadrupole couplings", "method": {"name": "r²SCAN", "program": "dft", "known_error": "In our tests on 74 crystals, 83 quadrupole couplings of various elements lay typically 10% from the measured ones, and within 25% four times in five, though small ones can be far off."}, "notes": ["The gradients are for atoms at rest. Vzz is the tensor's principal value of largest size. A coupling is the size of eQVzz/h, for the isotope's tabulated quadrupole moment Q (Stone, IAEA, INDC(NDS)-0833, 2021). A site's number counts its element's sites in the structure's order.", "Spin–orbit coupling is left out, which can move the gradients at and beside Sn. In our tests it moved some heavy elements' by next to nothing, and Bi's in Bi₂Se₃ by over half.", "The remaining notes are on the crystal's structure and ground state.", "r²SCAN puts grey tin, the reference for Sn, about 0.1 eV per atom too far below white tin, the metal (against the real difference in Mehl et al., arXiv:2010.07168). So a metal's formation energy can be about 0.1 eV too high for each Sn atom, as our fit to measured intermetallics also finds, with a wide scatter. That changes its energy above the hull only where elemental Sn is a competing phase."], "caution": "Some of these results are doubtful; see the notes after them.", "values": {"sites": {"La": {"Vzz_1e21_V_per_m2": 1.92, "asymmetry": 0.0, "Vzz_axis": "along c", "isotope": "139La", "quadrupole_coupling_size_MHz": 9.57, "highest_NQR_line_MHz": 2.05}, "Y": {"Vzz_1e21_V_per_m2": -1.18, "asymmetry": 0.0}, "Sn1": {"Vzz_1e21_V_per_m2": 19.1, "asymmetry": 0.0}, "Sn2": {"Vzz_1e21_V_per_m2": 12.4, "asymmetry": 0.0}, "Sn3": {"Vzz_1e21_V_per_m2": 17.0, "asymmetry": 0.02}}}, "structure": {"cell": {"a": 4.766, "c": 9.43}, "sites": [["La", "1a", 0, 0, 0], ["Y", "1b", 0, 0, 0.5], ["Sn", "1c", 0.5, 0.5, 0], ["Sn", "1d", 0.5, 0.5, 0.5], ["Sn", "4i", 0, 0.5, 0.2568]], "relaxed_in": "r²SCAN", "starting_structure": "a calculated one from the Alexandria database"}, "ground_state": {"method": "r²SCAN", "program": "dft", "energy_above_hull_meV_per_atom": 38, "magnetic_order": "none"}, "notes_on_the_results": {"notes": ["At Y, Sn1, Sn2 and Sn3, a coarser mesh of k-points may change the gradient by up to a quarter, or by 0.04 × 10²¹ V/m² where it is small."]}, "run_times": {"this_property": ["r²SCAN single point with electric field gradients (8 atoms, 1,728 k-points): 13 s on 16 vCPUs (AMD EPYC).", "r²SCAN single point with electric field gradients (8 atoms, 968 k-points): 26 s on 4 vCPUs (AMD EPYC).", "Together these used 5.2 vCPU-minutes."]}}